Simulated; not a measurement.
{"formula": "CrMnRh4Al2", "space_group": "P4/mmm", "property": "magnetic moments under pressure", "method": {"name": "r²SCAN, from cells of slightly less and more volume with the shape and atoms relaxed, at 0 K", "program": "dft", "known_error": "In our tests of r²SCAN on three strongly magnetic metals, the net moment's fall with pressure was within 12% of the measured one in two of them, but three times too small in YFe₂, and in 29 crystals whose d ln m/d ln V was 1 or more, another meta-GGA found no magnetic order in half, and typically differed by a factor of two in the rest."}, "notes": ["The remaining notes are on the crystal's structure and ground state.", "r²SCAN puts the magnetic metals Cr, Fe and Co too low in energy beside many of their compounds, so one that has been made can seem unstable, most of all where that element is among its competing phases.", "r²SCAN can give a metal moments that are too large, or that the real one lacks, and can choose the wrong order."], "caution": "The crystal's structure or ground state is in some doubt; see the notes after the results.", "values": {"log_moment_slope_with_log_volume": 0.54, "hydrostatic_bulk_modulus_GPa": 202}, "structure": {"cell": {"a": 4.24, "c": 6.026}, "sites": [["Cr", "1a", 0, 0, 0], ["Mn", "1d", 0.5, 0.5, 0.5], ["Rh", "4i", 0, 0.5, 0.2461], ["Al", "1b", 0, 0, 0.5], ["Al", "1c", 0.5, 0.5, 0]], "relaxed_in": "r²SCAN", "starting_structure": "a calculated one from the Open Quantum Materials Database"}, "ground_state": {"method": "r²SCAN", "program": "dft", "energy_above_hull_meV_per_atom": 9, "magnetic_order": "antiferromagnetic"}, "notes_on_the_results": {"notes": ["With 2% less and more volume (steps of 0.02 in ln V), and the shape and atoms relaxed, in the same magnetic order, the pressure changes by +4.24 and −3.85 GPa, which is a bulk modulus of 202 GPa. Each 1% of volume changes a by 0.33% and c by 0.33%.", "The integral of the spin density's size, which is 1.04 μB per atom, changes by −1.07% when squeezed and by +1.09% when stretched, so d ln m/d ln V is 0.54.", "The remaining notes are on the crystal's structure and ground state.", "In its magnetic order, a distortion shifts atoms by up to 0.02 Å, which is averaged out in the structure that is given."]}, "run_times": {"this_property": ["r²SCAN relaxation in a fixed cell, 5 runs (32 atoms, 196 k-points, spin-polarised): from 37 s (1 step) to 85 s (3 steps) on 16 vCPUs, summing to 4.7 min."]}}